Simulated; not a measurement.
{"formula": "Tl3AcSb2Te6", "space_group": "C2/m", "property": "relaxed structure and formation energy", "method": {"name": "r²SCAN+rVV10", "program": "our DFT code", "known_error": "On compounds with a large volume per atom in our tests, it missed measured formation enthalpies by 0.06 eV per atom and volumes by 1.7% on average."}, "notes": ["A learned potential took the relaxation's first steps, and DFT finished it. No distortion of lower symmetry was looked for, except any that an order of spins or orbitals brings, so the crystal may be unstable against one.", "The values with spin–orbit coupling rest on a further run, with no atom moved. All the others leave it out. In our tests on six compounds, our DFT code and VASP differed by 0.01 eV per atom on average in the coupling's effect on the formation energy.", "The hull is built from a list of measured and predicted phases of these elements, in the same method. Most of those were relaxed by a learned potential and then loosely by DFT, which in a few left the potential's cell as it was.", "Without spin–orbit coupling, which lowers free atoms of Tl, Pb, Bi and Po, the cohesive energy is too high.", "A label such as Tl1 counts that element's sites, in the structure's order.", "The formation energy is relative to hcp Tl, fcc Ac, rhombohedral Sb and trigonal Te.", "Our list of phases has no other structure of this formula, so none was compared.", "Actinium has no stable isotope, so this crystal is radioactive.", "Without spin–orbit coupling, a narrow gap in r²SCAN+rVV10 of a compound of Sb, Te, Hg or Tl can be too wide as well as too narrow.", "With spin–orbit coupling a gap in r²SCAN+rVV10 is usually too narrow, so it needn't be nearer the real one than the gap without."], "structure": {"cell": {"a": 7.934, "b": 13.623, "c": 8.309, "beta": 108.3}, "sites": [["Tl", "2a", 0, 0, 0], ["Tl", "4g", 0, 0.3416, 0], ["Ac", "2d", 0, 0.5, 0.5], ["Sb", "4h", 0, 0.1667, 0.5], ["Te", "4i", 0.2181, 0, 0.7176], ["Te", "8j", 0.2469, 0.1764, 0.2734]], "relaxed_in": "r²SCAN+rVV10", "before_relaxation": {"source": "a calculated one from the Alexandria database", "space_group": "C2/m", "cell": {"a": 8.007, "b": 13.794, "c": 8.453, "beta": 108.32}, "sites": [["Tl", "2a", 0, 0, 0], ["Tl", "4g", 0, 0.3395, 0], ["Ac", "2d", 0, 0.5, 0.5], ["Sb", "4h", 0, 0.1664, 0.5], ["Te", "4i", 0.2186, 0, 0.7151], ["Te", "8j", 0.2488, 0.1761, 0.2786]]}}, "values": {"formation_energy_eV_per_atom": -0.583, "energy_above_hull_meV_per_atom": 34, "cohesive_energy_eV_per_atom": 3.21, "band_gap_eV": 0.88, "gap_is_direct": false, "least_direct_gap_eV": 1.11, "density_g_per_cm3": 7.2, "volume_Å3_per_atom": 35.53, "magnetic_order": "none", "formation_energy_with_spin_orbit_eV_per_atom": -0.547, "band_gap_with_spin_orbit_eV": 0.61, "least_direct_gap_with_spin_orbit_eV": 0.91, "dimensions_of_bonding": 3, "is_polar": false, "nearest_neighbours_Å": {"Sb–Te": 3.08, "Ac–Te": 3.29, "Tl–Te": 3.32}, "neighbours": {"Tl1": "6 Te (2 at 3.32 and 4 at 3.46 Å) [TlTe₆ octahedron, angles 81 to 99°]", "Tl2": "6 Te (2 at 3.36, 2 at 3.45 and 2 at 3.48 Å) [TlTe₆ octahedron, angles 81 to 102°]", "Ac": "6 Te (2 at 3.29 and 4 at 3.31 Å) [AcTe₆ octahedron, angles 85 to 95°]", "Sb": "6 Te (2 at 3.08, 2 at 3.12 and 2 at 3.13 Å) [SbTe₆ octahedron, angles 85 to 94°]", "Te1": "2 Sb at 3.08 Å, 1 Ac at 3.29 Å and 3 Tl (1 at 3.32 and 2 at 3.45 Å)", "Te2": "2 Sb at 3.12 and 3.13 Å, 1 Ac at 3.31 Å and 3 Tl (1 at 3.36, 1 at 3.46 and 1 at 3.48 Å)"}, "lowest_mixture_of_other_formulas": [{"formula": "TlSbTe2", "space_group": "R-3m", "share_of_atoms": 0.5, "formation_energy_eV_per_atom": -0.243, "structure_is_from": "the Materials Project"}, {"formula": "AcTe2", "space_group": "P4bm", "share_of_atoms": 0.25, "formation_energy_eV_per_atom": -1.687, "structure_is_by_analogy": true}, {"formula": "Tl9SbTe6", "space_group": "I4", "share_of_atoms": 0.222, "formation_energy_eV_per_atom": -0.333, "structure_is_from": "the Materials Project"}, {"formula": "Sb", "share_of_atoms": 0.028}], "energy_above_that_mixture_meV_per_atom": 34}, "notes_on_the_results": {"notes": ["Through its 6 Te, each Tl shares edges with 6 Tl, 2 Ac and 4 Sb, and corners with 2 Ac and 4 Sb. Through its 6 Te, Ac shares edges with 6 Tl and 6 Sb, and corners with 6 Tl. Through its 6 Te, Sb shares edges with 6 Tl, 3 Ac and 3 Sb, and corners with 6 Tl.", "No moments survive from a start with parallel spins.", "The band gap is indirect, from the zone-boundary point k = (0, 0, 0.5) to the zone-boundary point k = (0, 1, 0). The least direct gap lies at Γ. Here k is in the reciprocal axes of the conventional cell."]}, "run_times": {"relaxation_and_ground_state": ["The learned potential PET-MAD, first guess at the structure, which DFT may not use (12 atoms): 17 s on 4 vCPUs (AMD EPYC).", "Our DFT code, r²SCAN+rVV10 single point, 2 runs (12 atoms): 54 s (30 k-points) and 2.8 min (3×3×3 k-mesh, spin-polarised) on 4 vCPUs (Intel Xeon).", "Our DFT code, r²SCAN+rVV10 relaxation, 2 runs (12 atoms): 48 s (3×3×3 k-mesh, 9 steps) and 60 s (100 k-points, 2 steps) on 16 vCPUs.", "Our DFT code, r²SCAN+rVV10 single point with band energies, 2 runs (12 atoms, 63 k-points): 27 s (bands at 27 k-points) and 35 s (bands at 85 k-points) on 16 vCPUs (Intel Xeon).", "Our DFT code, r²SCAN+rVV10+SOC single point with band energies, 2 runs (12 atoms, 30 k-points): 2.6 min (bands at 10 k-points) and 25 min (with a search for the band edges over many further k-points) on 16 vCPUs (Intel Xeon).", "Together these used 8.5 vCPU-hours."]}}